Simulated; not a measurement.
{"formula": "RbAg(NO3)2", "space_group": "P2_1/c", "property": "electric field gradients and quadrupole couplings", "method": {"name": "r²SCAN", "program": "dft", "known_error": "In our tests on 74 crystals, 83 quadrupole couplings of various elements lay typically 10% from the measured ones, and within 25% four times in five, though small ones can be far off."}, "notes": ["The gradients are for atoms at rest. Vzz is the tensor's principal value of largest size. A coupling is the size of eQVzz/h, for the isotope's tabulated quadrupole moment Q (Stone, IAEA, INDC(NDS)-0833, 2021). A site's number counts its element's sites in the structure's order.", "The remaining notes are on the crystal's structure and ground state.", "r²SCAN puts Cu's and Ag's filled d levels too high, so such a compound's gap is typically 0.8 to 1.5 eV too narrow, and can close."], "caution": "Some of these results are doubtful; see the notes after them.", "structure": {"cell": {"a": 8.239, "b": 5.036, "c": 14.102, "beta": 95.58}, "sites": [["Rb", "4e", 0.2358, 0.0475, 0.4385], ["Ag", "4e", 0.3032, 0.5739, 0.2225], ["N", "4e", 0.0639, 0.1318, 0.1687], ["N", "4e", 0.4385, 0.0354, 0.1047], ["O", "4e", 0.0693, 0.519, 0.3516], ["O", "4e", 0.0889, 0.1439, 0.6317], ["O", "4e", 0.1733, 0.0305, 0.225], ["O", "4e", 0.3311, 0.5424, 0.5432], ["O", "4e", 0.4763, 0.225, 0.6124], ["O", "4e", 0.489, 0.132, 0.8382]], "relaxed_in": "r²SCAN", "starting_structure": "a measured one from the Crystallography Open Database"}, "values": {"sites": {"Rb": {"Vzz_1e21_V_per_m2": 2.72, "asymmetry": 0.5, "isotope": "87Rb", "quadrupole_coupling_size_MHz": 8.79, "highest_NQR_line_MHz": 4.57}, "Ag": {"Vzz_1e21_V_per_m2": -5.92, "asymmetry": 0.94}, "N1": {"Vzz_1e21_V_per_m2": -0.67, "asymmetry": 0.53, "Vzz_axis": "at 84° to its shortest bond (to O)", "isotope": "14N", "quadrupole_coupling_size_MHz": 0.331, "highest_NQR_line_MHz": 0.293}, "N2": {"Vzz_1e21_V_per_m2": -0.56, "asymmetry": 0.96, "Vzz_axis": "at 83° to its shortest bond (to O)", "isotope": "14N", "quadrupole_coupling_size_MHz": 0.279, "highest_NQR_line_MHz": 0.276}, "O1": {"Vzz_1e21_V_per_m2": 21.4, "asymmetry": 0.96, "isotope": "17O", "quadrupole_coupling_size_MHz": 13.2, "highest_NQR_line_MHz": 3.52}, "O2": {"Vzz_1e21_V_per_m2": 21.9, "asymmetry": 0.65, "isotope": "17O", "quadrupole_coupling_size_MHz": 13.6, "highest_NQR_line_MHz": 3.8}, "O3": {"Vzz_1e21_V_per_m2": 21.6, "asymmetry": 0.85, "isotope": "17O", "quadrupole_coupling_size_MHz": 13.4, "highest_NQR_line_MHz": 3.63}, "O4": {"Vzz_1e21_V_per_m2": 21.2, "asymmetry": 0.92, "isotope": "17O", "quadrupole_coupling_size_MHz": 13.1, "highest_NQR_line_MHz": 3.52}, "O5": {"Vzz_1e21_V_per_m2": 21.3, "asymmetry": 0.89, "isotope": "17O", "quadrupole_coupling_size_MHz": 13.2, "highest_NQR_line_MHz": 3.55}, "O6": {"Vzz_1e21_V_per_m2": 21.7, "asymmetry": 0.62, "isotope": "17O", "quadrupole_coupling_size_MHz": 13.4, "highest_NQR_line_MHz": 3.78}}}, "ground_state": {"method": "r²SCAN", "program": "dft", "energy_above_hull_meV_per_atom": 0, "magnetic_order": "none"}, "notes_on_the_results": {"notes": ["By Löwdin's projections, N1's p orbital along the axis of Vzz holds 1.15 electrons, and the two across it 0.98 each on average; N2's p orbital along the axis of Vzz holds 1.15 electrons, and the two across it 0.98 each on average. These counts move charge from anions to cations, so they compare only between sites with like neighbours, and to about 0.03 electron. In our tests an imbalance of under 0.2 electron followed the gradient poorly.", "Where the asymmetry is near 1, Vzz's sign and axis say little."]}, "run_times": {"this_property": ["r²SCAN single point with electric field gradients (40 atoms, 72 k-points): 24 s on 16 vCPUs (AMD EPYC).", "r²SCAN single point (40 atoms, 72 k-points): 32 s on 16 vCPUs (AMD EPYC).", "Together these used 15 vCPU-minutes."]}}